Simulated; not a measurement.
{"formula": "Ca3PuO6", "space_group": "R-3", "property": "effective masses", "method": {"name": "r²SCAN without spin–orbit coupling or phonons, as the bare bands' conductivity masses, averaged over each edge's carriers at 300 K", "program": "The DFT code and BoltzTraP2 26.3.1"}, "notes": ["A carrier's mass is the harmonic mean over directions.", "The distance to the next band is the least at one k-point, among the states within 0.1 eV of the edge.", "The masses are averaged over magnetic domains.", "A density-of-states mass is that of one band with both spins which would hold as many carriers.", "The moments are held in their order, which a real crystal may have lost at 300 K. Another order, even of nearly the same energy, can halve or double a heavy mass.", "Values are capped at 50 mₑ. A heavier mass is only rough, and the interpolation's noise can make it far too light.", "In reality an actinide's 5f bands are much changed by spin–orbit coupling and by correlation, which are left out, so the figures for any edge that is made of them are only a rough guide.", "Coordinates of k are in the reciprocal axes of the conventional cell.", "The remaining notes are on the crystal's structure and ground state.", "A partly filled 5f shell has several states in r²SCAN, and a calculation can end in one that is up to 0.1 eV per atom above the lowest, with another gap and another ranking of the magnetic orders.", "r²SCAN puts the filled 5f levels of plutonium too high and the empty ones too low, so the real gap may be much wider than r²SCAN's, as it was by 1.5 to 2 eV in our tests of three dioxides.", "r²SCAN can choose the wrong magnetic order, or give one to a crystal that really has none."], "caution": "Some of these results are doubtful; see the notes after them.", "values": {"electron_mass_mₑ": 44, "electron_masses_by_direction_mₑ": {"in the ab plane": 41, "along c": "over 50"}, "electron_density_of_states_mass_mₑ": 14, "effective_density_of_conduction_states_at_300_K_per_cm3": 1.3e+21, "conduction_bottom_at": "zone-boundary point k = (0.5, 0.5, 0)", "distance_to_the_next_conduction_band_of_its_spin_eV": 0.0, "distance_to_the_conduction_bottom_of_the_other_spin_eV": 0.59, "hole_mass_mₑ": 21, "hole_masses_by_direction_mₑ": {"in the ab plane": 20, "along c": 23}, "hole_density_of_states_mass_mₑ": 8.3, "effective_density_of_valence_states_at_300_K_per_cm3": 6e+20, "valence_top_at": "zone-boundary point k = (0.5, 0, 0.5)", "distance_to_the_next_valence_band_of_its_spin_eV": 0.0, "distance_to_the_valence_top_of_the_other_spin_eV": 1.26}, "structure": {"cell": {"a": 9.575, "c": 11.341}, "sites": [["Ca", "18f", 0.0391, 0.2675, 0.2099], ["Pu", "3a", 0, 0, 0], ["Pu", "3b", 0, 0, 0.5], ["O", "18f", 0.0264, 0.1803, 0.8869], ["O", "18f", 0.029, 0.198, 0.4055]], "relaxed_in": "r²SCAN", "starting_structure": "a calculated one from the Alexandria database"}, "ground_state": {"method": "r²SCAN", "program": "dft", "energy_above_hull_meV_per_atom": 0, "magnetic_order": "ferromagnetic", "kind_of_order_is_decided_in_this_method": false}, "notes_on_the_results": {"notes": ["Electrons, whose edge lies at the zone-boundary point k = (0.5, 0.5, 0): 41.4 mₑ in the ab plane and 50 along c, with a harmonic mean of 44.0. Their density-of-states mass, that of one band with both spins which would hold as many carriers as all their valleys do, is 13.8 mₑ. At the edge's own wavevector, the next band of its spin lies 0.05 eV higher. Among the states within 0.1 eV of the edge, that vertical distance falls to zero. The other spin's edge lies about 0.59 eV higher.", "The gap of these bands, 0.95 eV, is well under HSE06's, 2.85, so their edges may be other states than the real ones, or have other shapes.", "The remaining notes are on the crystal's structure and ground state.", "The ground state's moments on plutonium are the spins alone, without the orbital moments that spin–orbit coupling brings. The real moments on plutonium, and their order, may be quite different, or they may vanish.", "The magnetic order is undecided, since the lowest states are too close to rank with confidence.", "The gap depends on the order: in r²SCAN and on the same k-points, another state, with opposed spins and no net moment, has a gap that is 0.08 eV wider.", "A distortion to a lower symmetry shifts atoms by up to 0.01 Å, which is averaged out in the structure that is given."], "on_the_method": {"known_error": "We have no test on magnets or on bands as narrow as its electrons' and holes', whose masses depend strongly on the functional, and whose real carriers often hop as small polarons."}}, "run_times": {"this_property": ["r²SCAN single point with band energies, 4 runs (20 atoms, 128 k-points, spin-polarised): from 49 s (bands at 92 k-points) to 4.5 min (bands at 320 k-points) on 16 vCPUs, summing to 8.5 min.", "BoltzTraP2, band interpolation and Boltzmann transport (20 atoms, 6 bands, 219 irreducible k-points): 3 s on 4 vCPUs (AMD EPYC).", "Together these used 2.3 vCPU-hours."]}}